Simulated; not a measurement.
{"formula": "Tl2BaSe2", "space_group": "R-3m", "property": "spin–orbit splittings at the band edges", "method": {"name": "r²SCAN with spin–orbit coupling", "program": "dft", "known_error": "In our tests on 11 semiconductors with no atom heavier than tellurium, r²SCAN's split-off energies were typically 5% under the measured ones (in Carrier and Wei, arXiv:cond-mat/0403409), while its gaps are usually too narrow, and its spin splittings have had only one test against measurement (Sakano et al., arXiv:1205.3005)."}, "notes": ["The bands, and so the gap, were made self-consistent with spin–orbit coupling, with no atom moved.", "The crystal has an inversion, which with time reversal keeps every level twofold, so no band's spins are split.", "The remaining notes are on the crystal's structure and ground state.", "The gap in r²SCAN+rVV10 is typically 20 to 30% too narrow, by our tests.", "With spin–orbit coupling a gap in r²SCAN+rVV10 is usually too narrow, so it needn't be nearer the real one than the gap without."], "caution": "The crystal's structure or ground state is in some doubt; see the notes after the results.", "structure": {"cell": {"a": 4.559, "c": 27.762}, "sites": [["Tl", "6c", 0, 0, 0.2069], ["Ba", "3a", 0, 0, 0], ["Se", "6c", 0, 0, 0.4024]], "relaxed_in": "r²SCAN+rVV10", "starting_structure": "a calculated one from the Alexandria database"}, "values": {"r²SCAN_gap_without_the_coupling_eV": 1.81, "r²SCAN_gap_with_the_coupling_eV": 1.61, "valence_top_at": "Γ", "conduction_bottom_at": "Γ", "valence_spin_splitting_meV": 0, "valence_spin_splitting_coefficient_α_eV_Å": 0, "conduction_spin_splitting_meV": 0, "conduction_spin_splitting_coefficient_α_eV_Å": 0}, "ground_state": {"method": "r²SCAN+rVV10", "program": "dft", "energy_above_hull_meV_per_atom": 7, "magnetic_order": "none"}, "notes_on_the_results": {"notes": ["Without the coupling, neither edge is a threefold level that lies clear of the other bands, so no split-off energy is given.", "The remaining notes are on the crystal's structure and ground state.", "The crystal's strongest bonds, judged by their lengths, formed layers before its relaxation, and now form a three-dimensional network."]}, "run_times": {"this_property": ["r²SCAN single point, 2 runs (5 atoms): 5 s (50 k-points) and 5 s (256 k-points) on 4 vCPUs.", "r²SCAN single point with band energies, 2 runs (5 atoms, 50 k-points): 9 s (bands at 48 k-points) and 9 s (bands at 21 k-points) on 4 vCPUs (Intel Xeon).", "r²SCAN+SOC single point with band energies (5 atoms, 50 k-points, with a search for the band edges over many further k-points): 7 s on 16 vCPUs (AMD EPYC).", "Together these used 3.7 vCPU-minutes."]}}